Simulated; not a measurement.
{"formula": "Hf2BTe", "space_group": "R-3m", "property": "relaxed structure and formation energy", "method": {"name": "r²SCAN", "program": "dft", "known_error": "On compounds other than oxides and halides in our tests, it missed measured formation enthalpies by 0.06 eV per atom and volumes by 1.6% on average. Its competing phases and elements may have used any of our builds. Put on one zero, their energies agreed within 0.13 meV per atom in nine of ten, but about one magnetic run in fifty ended in another state."}, "notes": ["A learned potential took the relaxation's first steps, and DFT finished it. No distortion of lower symmetry was looked for, except any that an order of spins or orbitals brings, so the crystal may be unstable against one.", "The values with spin–orbit coupling rest on a further run, with no atom moved. All the others leave it out.", "The hull is built from a list of measured and predicted phases of these elements, in the same method. Most of those were relaxed by a learned potential and then loosely by DFT, which in a few left the potential's cell as it was.", "In our tests the cohesive energies of 22 transition metals missed by 0.4 eV per atom on average, and a compound carries its elements' errors in proportion.", "The states at the Fermi level are averaged over about 0.1 eV."], "structure": {"cell": {"a": 3.626, "c": 19.934}, "sites": [["Hf", "6c", 0, 0, 0.2732], ["B", "3a", 0, 0, 0], ["Te", "3b", 0, 0, 0.5]], "relaxed_in": "r²SCAN", "before_relaxation": {"source": "a calculated one from the Alexandria database", "space_group": "R-3m", "cell": {"a": 3.623, "c": 20.07}, "sites": [["Hf", "6c", 0, 0, 0.2734], ["B", "3a", 0, 0, 0], ["Te", "3b", 0, 0, 0.5]]}}, "values": {"formation_energy_eV_per_atom": -0.798, "energy_above_hull_meV_per_atom": 66, "cohesive_energy_eV_per_atom": 6.09, "band_gap_eV": 0.0, "states_at_fermi_level_per_eV_per_atom": 0.39, "unenhanced_sommerfeld_coefficient_mJ_per_K2_per_mol_of_atoms": 0.91, "density_g_per_cm3": 10.88, "volume_Å3_per_atom": 18.91, "magnetic_order": "none", "formation_energy_with_spin_orbit_eV_per_atom": -0.792, "band_gap_with_spin_orbit_eV": 0.0, "states_at_fermi_level_with_spin_orbit_per_eV_per_atom": 0.39, "dimensions_of_bonding": 3, "is_polar": false, "nearest_neighbours_Å": {"Hf–B": 2.41, "Hf–Te": 2.98}, "neighbours": {"Hf": "3 B at 2.41 Å, 3 Te at 2.98 Å and 9 Hf (3 at 3.18 and 6 at 3.63 Å) [HfB₃Te₃ octahedron, angles 75 to 97°]", "B": "6 Hf at 2.41 Å", "Te": "6 Hf at 2.98 Å"}, "lowest_mixture_of_other_formulas": [{"formula": "Hf3Te2", "space_group": "I4/mmm", "share_of_atoms": 0.625, "formation_energy_eV_per_atom": -0.698, "structure_is_from": "the Materials Project"}, {"formula": "HfB2", "space_group": "P6/mmm", "share_of_atoms": 0.375, "formation_energy_eV_per_atom": -1.07, "structure_is_from": "the Materials Project"}], "energy_above_that_mixture_meV_per_atom": 39}, "notes_on_the_results": {"notes": ["Through its 3 Te, Hf shares edges with 3 Hf, and corners with 9 Hf (Hf–Te–Hf 75 to 180°). That count leaves out B.", "The formation energy is relative to hcp Hf, α-rhombohedral B and trigonal Te.", "The crystal lies 66 meV per atom above another structure of this formula, one from our own calculations in space group P6_3/mmc. That structure has a formation energy of −0.864 eV per atom and 18.7 Å³ per atom, and is listed with 8 atoms in its primitive cell. On its own mesh of k-points, that structure's gap is zero in r²SCAN.", "No lower state came from starting with parallel spins."]}, "run_times": {"relaxation_and_ground_state": ["The learned potential PET-MAD, first guess at the structure, which DFT may not use (4 atoms): 12 s on 4 vCPUs (Intel Xeon).", "r²SCAN single point, 4 runs (4 atoms): from 6 s (196 k-points, spin-polarised) to 11 s (500 k-points, spin-polarised, light settings) on 4 vCPUs (AMD EPYC), summing to 31 s.", "r²SCAN relaxation (4 atoms, 500 k-points, 6 steps): 10 s on 4 vCPUs (AMD EPYC).", "r²SCAN relaxation (4 atoms, 2,916 k-points, 5 steps): 13 s on 16 vCPUs (AMD EPYC).", "r²SCAN single point with band energies (4 atoms, 722 k-points, bands at 300 k-points): 8 s on 4 vCPUs (AMD EPYC).", "r²SCAN single point with density of states (4 atoms, 2,048 k-points): 16 s on 4 vCPUs (AMD EPYC).", "r²SCAN+SOC single point with density of states (4 atoms, 2,048 k-points): 19 s on 16 vCPUs (Intel Xeon).", "Together these used 14 vCPU-minutes."]}}